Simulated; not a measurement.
{"formula": "Mg16Al12Ge", "space_group": "Cm", "property": "electric field gradients and quadrupole couplings", "method": {"name": "r²SCAN", "program": "dft", "known_error": "In our tests on 74 crystals, 83 quadrupole couplings of various elements lay typically 10% from the measured ones, and within 25% four times in five, though small ones can be far off."}, "caution": "Some of these results are doubtful; see the notes after them.", "structure": {"cell": {"a": 10.422, "b": 14.558, "c": 9.025, "beta": 123.9}, "sites": [["Mg", "2a", 0, 0, 0], ["Mg", "2a", 0.0036, 0, 0.3482], ["Mg", "2a", 0.3144, 0, 0.0554], ["Mg", "2a", 0.358, 0, 0.6756], ["Mg", "4b", 0.0187, 0.3111, 0.6625], ["Mg", "4b", 0.0438, 0.3664, 0.3529], ["Mg", "4b", 0.2025, 0.2023, 0.0266], ["Mg", "4b", 0.3309, 0.3228, 0.357], ["Mg", "4b", 0.3492, 0.3399, 0.7473], ["Mg", "4b", 0.4475, 0.1536, 0.9481], ["Al", "2a", 0.6416, 0, 0.1791], ["Al", "2a", 0.8248, 0, 0.5347], ["Al", "4b", 0.0981, 0.0936, 0.7128], ["Al", "4b", 0.1846, 0.1866, 0.528], ["Al", "4b", 0.2337, 0.4062, 0.9922], ["Al", "4b", 0.2672, 0.0922, 0.3321], ["Al", "4b", 0.4986, 0.3132, 0.1604], ["Ge", "2a", 0.6601, 0, 0.6853]], "relaxed_in": "r²SCAN", "starting_structure": "a calculated one from the Alexandria database"}, "values": {"sites": null}, "ground_state": {"method": "r²SCAN", "program": "dft", "energy_above_hull_meV_per_atom": 40, "magnetic_order": "none"}, "notes_on_the_results": {"notes": ["The gradients are for atoms at rest. Vzz is the tensor's principal value of largest size, in 10²¹ V/m², and η its asymmetry. C_Q is the size of eQVzz/h, for ²⁷Al, which has spin 5/2 and Q = +146.6 mb (Stone, IAEA, INDC(NDS)-0833, 2021). A site's number counts its element's sites in the structure's order. None is given as a value, since a gradient at Al didn't settle.", "The gradient at Al1 didn't settle, since its Vzz of about −0.21 changes by 0.08 on a coarser mesh of k-points.", "At Al2, Vzz = +0.89 towards a neighbouring Ge and η = 0.00, so ²⁷Al has C_Q = 3.14 MHz and its highest NQR line at 0.943 MHz.", "At Al3, Vzz = +0.31 at 85° to its shortest bond (to Al) and η = 0.48, so ²⁷Al has C_Q = 1.12 MHz and its highest NQR line at 0.322 MHz. A coarser mesh of k-points changes it by 12%.", "At Al4, Vzz = +0.52 at 87° to its shortest bond (to Al) and η = 0.83, so ²⁷Al has C_Q = 1.85 MHz and its highest NQR line at 0.502 MHz. A coarser mesh of k-points changes it by 9%.", "At Al5, Vzz = +1.07 towards a neighbouring Ge and η = 0.30, so ²⁷Al has C_Q = 3.80 MHz and its highest NQR line at 1.12 MHz.", "At Al6, Vzz = −0.51 at 66° to its shortest bond (to Al) and η = 0.55, so ²⁷Al has C_Q = 1.82 MHz and its highest NQR line at 0.519 MHz.", "At Al7, Vzz = −0.36 at 75° to its shortest bond (to Al) and η = 0.75, so ²⁷Al has C_Q = 1.28 MHz and its highest NQR line at 0.354 MHz. A coarser mesh of k-points changes it by 13%.", "By Löwdin's projections, Al2's p orbital along the axis of Vzz holds 0.85 electrons, and the two across it 0.96 each on average; Al4's p orbital along the axis of Vzz holds 1.07 electrons, and the two across it 1.00 each on average; Al5's p orbital along the axis of Vzz holds 0.87 electrons, and the two across it 0.99 each on average. These counts move charge from anions to cations, so they compare only between sites with like neighbours, and to about 0.03 electron. In our tests an imbalance of under 0.2 electron followed the gradient poorly.", "Vzz at other sites: Mg1 −0.25 (with η = 0.86, so of unsure sign), Mg2 −0.24, Mg3 +0.40, Mg4 +0.51, Mg5 −0.67 (with η = 0.85, so of unsure sign), Mg6 +0.70, Mg7 −0.42, Mg8 +0.18, Mg9 −0.42, Mg10 +0.48 (with η = 0.88, so of unsure sign), Ge +2.56.", "At another element's site that isn't called unsure, a coarser mesh of k-points may change the gradient by up to a quarter, or by 0.04 × 10²¹ V/m² where it is small."]}, "run_times": {"this_property": ["r²SCAN single point with electric field gradients, 2 runs (29 atoms): 23 s (96 k-points) and 38 s (192 k-points) on 16 vCPUs (AMD EPYC).", "r²SCAN single point (29 atoms, 180 k-points): 53 s on 16 vCPUs (AMD EPYC).", "Together these used 30 vCPU-minutes."]}}